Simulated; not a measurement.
{"formula": "GdYCu2O4", "space_group": "P-3m1", "property": "Mössbauer parameters", "of": {"nucleus": "155Gd"}, "method": {"name": "r²SCAN", "program": "dft", "known_error": "In our tests its isomer shifts missed 17 measured ones by 0.02 mm/s on average, of a range of 0.7."}, "notes": ["The parameters are for atoms at rest. Velocities are for the γ ray of 86.5 keV. The coupling is eQVzz, for the ground level's tabulated quadrupole moment Q of +1270 mb (Stone, IAEA, INDC(NDS)-0833, 2021).", "The isomer shift is against a source in SmPd₃, from the density at the nucleus by a straight line that is fitted to the measured shifts of 17 sites. Thirteen of those sites are in closely related silicides, and none is in an oxide. In our tests on three metals, Vzz was 0.4 to 1.6 times the measured one.", "Spin–orbit coupling is left out, which can move the gradients at and beside Gd. In our tests it moved some heavy elements' by next to nothing, and Bi's in Bi₂Se₃ by over half.", "The gradients are those of the magnetic state, whose order, uneven filling of the orbitals or slight distortion can give a site a gradient or an asymmetry that the structure's symmetry forbids.", "The remaining notes are on the crystal's structure and ground state.", "r²SCAN binds monovalent Cu in oxides too weakly against divalent Cu and the metal, by about 0.1 eV for each Cu atom in our test against measurement. So it makes Cu₂O unstable against CuO and Cu, though the real one is stable.", "The gap in r²SCAN is typically 20 to 30% too narrow, by our tests.", "r²SCAN can choose the wrong magnetic order, or give one to a crystal that really has none."], "structure": {"cell": {"a": 3.572, "c": 11.332}, "sites": [["Gd", "1a", 0, 0, 0], ["Y", "1b", 0, 0, 0.5], ["Cu", "2d", "1/3", "2/3", 0.2519], ["O", "2d", "1/3", "2/3", 0.0926], ["O", "2d", "1/3", "2/3", 0.4113]], "relaxed_in": "r²SCAN", "starting_structure": "a calculated one from the Open Quantum Materials Database"}, "values": {"sites": {"Gd": {"isomer_shift_mm_per_s": 0.53, "quadrupole_coupling_mm_per_s": 10.25, "Vzz_1e21_V_per_m2": 23.3, "asymmetry": 0, "Vzz_axis": "along c"}}}, "ground_state": {"method": "r²SCAN", "program": "dft", "energy_above_hull_meV_per_atom": 23, "magnetic_order": "antiferromagnetic"}, "notes_on_the_results": {"notes": ["No hyperfine field is given, since in our tests at Eu and Gd its contact part was 3 to 8 times the whole measured field."]}, "run_times": {"this_property": ["r²SCAN single point with electric field gradients (32 atoms, 144 k-points, spin-polarised): 98 s on 16 vCPUs (Intel Xeon)."]}}